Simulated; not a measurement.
{"formula": "ScCu4Sn", "space_group": "F-43m", "property": "relaxed structure and formation energy", "method": {"name": "r²SCAN", "program": "dft", "known_error": "On alloys and other crystals with few anions or none in our tests, it missed measured formation enthalpies by 0.05 eV per atom and volumes by 1.5% on average. Its competing phases and elements may have used one too. Put on one zero, their energies agreed within 0.13 meV per atom in nine of ten, but about one magnetic run in fifty ended in another state."}, "notes": ["A learned potential took the relaxation's first steps, and DFT finished it. No distortion of lower symmetry was looked for, except any that an order of spins or orbitals brings, so the crystal may be unstable against one.", "The values with spin–orbit coupling rest on a further run, with no atom moved. All the others leave it out.", "The hull is built from a list of measured and predicted phases of these elements, in the same method. Most of those were relaxed by a learned potential and then loosely by DFT, which in a few left the potential's cell as it was.", "In our tests the cohesive energies of 22 transition metals missed by 0.4 eV per atom on average, and a compound carries its elements' errors in proportion.", "The states at the Fermi level are averaged over about 0.1 eV.", "The formation energy is relative to hcp Sc (ferromagnetic in r²SCAN, unlike the real metal; the moments lower it by about 40 meV per atom), fcc Cu and grey Sn.", "Our list of phases has no other structure of this formula, so none was compared.", "r²SCAN puts grey tin, the reference for Sn, about 0.1 eV per atom too far below white tin, the metal (against the real difference in Mehl et al., arXiv:2010.07168). So a metal's formation energy can be about 0.1 eV too high for each Sn atom, as our fit to measured intermetallics also finds, with a wide scatter. That changes its energy above the hull only where elemental Sn is a competing phase."], "caution": "Some of these results are doubtful; see the notes after them.", "values": {"formation_energy_eV_per_atom": -0.205, "energy_above_hull_meV_per_atom": 98, "cohesive_energy_eV_per_atom": 4.02, "band_gap_eV": 0.0, "states_at_fermi_level_per_eV_per_atom": 0.64, "unenhanced_sommerfeld_coefficient_mJ_per_K2_per_mol_of_atoms": 1.51, "density_g_per_cm3": 7.95, "volume_Å3_per_atom": 14.54, "magnetic_order": "none", "formation_energy_with_spin_orbit_eV_per_atom": -0.205, "band_gap_with_spin_orbit_eV": 0.0, "states_at_fermi_level_with_spin_orbit_per_eV_per_atom": 0.64, "dimensions_of_bonding": 3, "is_polar": false, "nearest_neighbours_Å": {"Cu–Cu": 2.48, "Cu–Sn": 2.92, "Sc–Cu": 2.92}, "neighbours": {"Sc": "12 Cu at 2.92 Å and 4 Sn at 3.05 Å", "Cu": "6 Cu (3 at 2.48 and 3 at 2.50 Å), 3 Sc at 2.92 Å and 3 Sn at 2.92 Å [icosahedron]", "Sn": "12 Cu at 2.92 Å and 4 Sc at 3.05 Å"}, "lowest_mixture_of_other_formulas": [{"formula": "ScCuSn", "space_group": "F-43m", "share_of_atoms": 0.5, "formation_energy_eV_per_atom": -0.607, "structure_is_by_analogy": true}, {"formula": "Cu", "share_of_atoms": 0.5}], "energy_above_that_mixture_meV_per_atom": 98}, "structure": {"cell": {"a": 7.041}, "sites": [["Sc", "4a", 0, 0, 0], ["Cu", "16e", 0.6255, 0.6255, 0.6255], ["Sn", "4c", 0.25, 0.25, 0.25]], "relaxed_in": "r²SCAN", "before_relaxation": {"source": "a calculated one from the Materials Project", "space_group": "F-43m", "cell": {"a": 7.105}, "sites": [["Sc", "4a", 0, 0, 0], ["Cu", "16e", 0.6256, 0.6256, 0.6256], ["Sn", "4c", 0.25, 0.25, 0.25]]}}, "notes_on_the_results": {"notes": ["In a separate calculation of its elastic constants at 0 K, a strain lowered the structure's energy, so it came out mechanically unstable. These values are for it undistorted.", "The relaxed crystal is itself among the listed phases, one from the Materials Project, and the Materials Project or the COD lists a sample in its space group.", "No lower state came from starting with parallel or opposed spins."]}, "run_times": {"relaxation_and_ground_state": ["r²SCAN single point, 10 runs: from 6 s (6 atoms, 5×5×5 k-mesh, spin-polarised) to 28 s (12 atoms, 216 k-points, spin-polarised, light settings) on 4 vCPUs (AMD EPYC), summing to 2.0 min.", "r²SCAN relaxation (6 atoms, 432 k-points, 4 steps): 9 s on 4 vCPUs (AMD EPYC).", "r²SCAN single point with band energies (6 atoms, 8×8×8 k-mesh, bands at 96 k-points): 15 s on 4 vCPUs (AMD EPYC).", "r²SCAN single point with density of states (6 atoms, 6×6×6 k-mesh, 12×12×12 k-mesh for the density of states): 9 s on 4 vCPUs (AMD EPYC).", "r²SCAN+SOC single point with density of states (6 atoms, 6×6×6 k-mesh, 12×12×12 k-mesh for the density of states): 9 s on 16 vCPUs (AMD EPYC).", "Together these used 13 vCPU-minutes."]}}